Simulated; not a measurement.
{"formula": "NiP4O11", "space_group": "P-1", "property": "effective masses", "method": {"name": "r²SCAN+U without spin–orbit coupling or phonons, as the bare bands' conductivity masses, averaged over each edge's carriers at 300 K", "program": "The DFT code and BoltzTraP2 26.3.1", "known_error": "We have no test on magnets or on bands as narrow as its electrons' and holes', whose masses depend strongly on the functional and the U, and whose real carriers often hop as small polarons."}, "notes": ["A carrier's mass is the harmonic mean over directions.", "The distance to the next band is the least at one k-point, among the states within 0.1 eV of the edge.", "A density-of-states mass is that of one band with both spins which would hold as many carriers.", "The moments are held in their order, which a real crystal may have lost at 300 K. Another order, even of nearly the same energy, can halve or double a heavy mass.", "Values are capped at 50 mₑ. A heavier mass is only rough, and the interpolation's noise can make it far too light.", "These masses can depend strongly on the U, and with the same U two codes differed by a quarter in one of our tests. Real carriers in such a crystal may hop as small polarons, which are left out.", "The remaining notes are on the crystal's structure and ground state.", "A real form can lie above another if it is made at high pressure or temperature. DFT can also misrank two forms, as r²SCAN puts rutile above anatase, and hcp Co above bcc.", "In our tests on oxides of divalent Mn or Ni, the gap in r²SCAN with a U was mostly too narrow, by up to 1.8 eV.", "r²SCAN+U can choose the wrong magnetic order, or give one to a crystal that really has none."], "caution": "Some of these results are doubtful; see the notes after them.", "values": {"electron_mass_mₑ": 12, "electron_masses_by_direction_mₑ": {"along b": 3.9, "at 2° from a": "over 50", "normal to the ab plane": "over 50"}, "electron_density_of_states_mass_mₑ": 10, "effective_density_of_conduction_states_at_300_K_per_cm3": 8.1e+20, "conduction_bottom_at": "Γ", "distance_to_the_next_conduction_band_of_its_spin_eV": 0.0, "distance_to_the_conduction_bottom_of_the_other_spin_eV": 0.85, "hole_mass_mₑ": 4.4, "hole_masses_by_direction_mₑ": {"at 14° from the normal to the ab plane": 2.2, "at 11° from [1−10]": 4.3, "at 9° from [110]": "over 50"}, "hole_density_of_states_mass_mₑ": 4.0, "effective_density_of_valence_states_at_300_K_per_cm3": 2e+20, "valence_top_at": "Γ", "distance_to_the_next_valence_band_of_its_spin_eV": 0.02, "distance_to_the_valence_top_of_the_other_spin_eV": 0.17}, "structure": {"cell": {"a": 9.082, "b": 9.118, "c": 10.604, "alpha": 108.9, "beta": 108.04, "gamma": 91.09}, "sites": [["Ni", "2i", 0.2296, 0.2716, 0.0037], ["Ni", "2i", 0.256, 0.7823, 0.5182], ["P", "2i", 0.0902, 0.9011, 0.257], ["P", "2i", 0.0919, 0.2272, 0.4136], ["P", "2i", 0.0915, 0.4502, 0.2548], ["P", "2i", 0.2399, 0.5725, 0.8892], ["P", "2i", 0.2618, 0.917, 0.0553], ["P", "2i", 0.4139, 0.1088, 0.786], ["P", "2i", 0.435, 0.2498, 0.573], ["P", "2i", 0.442, 0.5915, 0.7268], ["O", "2i", 0.031, 0.7597, 0.5238], ["O", "2i", 0.0607, 0.2008, 0.8103], ["O", "2i", 0.0685, 0.0839, 0.2754], ["O", "2i", 0.0817, 0.3352, 0.1159], ["O", "2i", 0.0878, 0.5203, 0.7557], ["O", "2i", 0.1316, 0.3692, 0.3745], ["O", "2i", 0.1779, 0.8617, 0.1416], ["O", "2i", 0.1953, 0.6, 0.3236], ["O", "2i", 0.1955, 0.0353, 0.9974], ["O", "2i", 0.2023, 0.9099, 0.3945], ["O", "2i", 0.2451, 0.5102, 0.0012], ["O", "2i", 0.2509, 0.2237, 0.5286], ["O", "2i", 0.2617, 0.7584, 0.9354], ["O", "2i", 0.2898, 0.9808, 0.6873], ["O", "2i", 0.313, 0.6476, 0.6381], ["O", "2i", 0.3723, 0.5245, 0.8248], ["O", "2i", 0.3907, 0.2337, 0.9053], ["O", "2i", 0.4059, 0.312, 0.1877], ["O", "2i", 0.436, 0.9707, 0.1513], ["O", "2i", 0.479, 0.4301, 0.6293], ["O", "2i", 0.4886, 0.1955, 0.7029], ["O", "2i", 0.4976, 0.8236, 0.5375]], "relaxed_in": "r²SCAN+U (U = 2.4 eV on Ni)", "starting_structure": "a measured one from the Crystallography Open Database"}, "ground_state": {"method": "r²SCAN+U", "program": "dft", "energy_above_hull_meV_per_atom": 6, "magnetic_order": "ferromagnetic", "kind_of_order_is_decided_in_this_method": false}, "notes_on_the_results": {"notes": ["Electrons, whose edge lies at Γ: 3.89 mₑ along b, 510 at 2° from a and 7500 normal to the ab plane, with a harmonic mean of 11.6. Their density-of-states mass, that of one band with both spins which would hold as many carriers as all their valleys do, is 10.1 mₑ. At the edge's own wavevector, the next band of its spin lies 0.01 eV higher. Among the states within 0.1 eV of the edge, that vertical distance falls to zero. The other spin's edge lies about 0.85 eV higher.", "Holes, whose edge lies at Γ: 2.23 mₑ at 14° from the normal to the ab plane, 4.32 at 11° from [1−10] and 160 at 9° from [110], with a harmonic mean of 4.36. Their density-of-states mass, that of one band with both spins which would hold as many carriers as all their valleys do, is 3.98 mₑ. At the edge's own wavevector, the next band of its spin lies 0.19 eV lower. Among the states within 0.1 eV of the edge, that vertical distance falls to about 0.02 eV. The other spin's edge lies about 0.17 eV lower.", "HSE06 puts a band edge in another valley, so the masses may differ from these.", "HSE06 puts the valence top in the other spin, so the holes' masses may differ from these.", "The remaining notes are on the crystal's structure and ground state.", "The crystal lies 6 meV per atom above another structure of this formula, a measured one (COD 2003539) in space group P2_1/c.", "The magnetic order is undecided, since the lowest states are too close to rank with confidence."]}, "run_times": {"this_property": ["r²SCAN+U single point with band energies, 9 runs (64 atoms, 4×4×4 k-mesh, spin-polarised): from 84 s (bands at 2 k-points) to 6.3 min (bands at 160 k-points) on 16 vCPUs (AMD EPYC), summing to 40 min.", "BoltzTraP2, band interpolation and Boltzmann transport (64 atoms, 19 bands, 422 irreducible k-points): 7 s on 4 vCPUs (AMD EPYC).", "Together these used 11 vCPU-hours."]}}